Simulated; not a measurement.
{"formula": "InNbO4", "space_group": "P2/c", "property": "infrared spectrum", "method": {"name": "r²SCAN, from the harmonic vibrations at Γ and the Born charges", "program": "dft", "known_error": "In our tests of r²SCAN on 200 measured infrared and Raman lines of 41 crystals, half of the frequencies were within 1.6% and nine in ten within 7%, soft ones worst, but no intensity was compared with a measurement."}, "notes": ["By symmetry, the optical modes are 8Ag + 10Bg, seen in Raman spectra alone; and 7Au + 8Bu, seen in infrared spectra alone.", "The lines are at their harmonic, transverse frequencies. Stability away from Γ wasn't calculated. Only some are described one by one, mostly the strongest. Intensities are areas, averaged over directions and for a mole of the formula as it's written. A relative one has the largest as 100, and is null where symmetry forbids the line. Brackets give the direction of the field that is absorbed. Only the main shares of the kinetic energy are given. A line with no motion named may still stretch bonds.", "The remaining notes are on the crystal's structure and ground state.", "In a wide-gap oxide of Ti, V, Nb, Ta, Mo or W, the gap in r²SCAN is typically 0 to 15% below the measured edge of absorption, by our tests."], "values": {"infrared_active_lines": 15, "strongest_line_cm-1": 607, "its_intensity_km_per_mol": 1719, "total_intensity_km_per_mol": 7446, "highest_polar_longitudinal_frequency_cm-1": 823, "lines": [{"frequency_cm-1": 119, "symmetry": "Bg", "relative_intensity": null, "raman_active": true, "kinetic_energy": "In 58%, Nb 35%"}, {"frequency_cm-1": 269, "symmetry": "Bu (⊥ b)", "relative_intensity": 40, "raman_active": false, "kinetic_energy": "O 57%, Nb 29%"}, {"frequency_cm-1": 296, "symmetry": "Au (∥ b)", "relative_intensity": 24, "raman_active": false, "kinetic_energy": "O 87%"}, {"frequency_cm-1": 338, "symmetry": "Bu (⊥ b)", "relative_intensity": 22, "raman_active": false, "kinetic_energy": "O 67%, In 21%"}, {"frequency_cm-1": 435, "symmetry": "Au (∥ b)", "relative_intensity": 32, "raman_active": false, "kinetic_energy": "O 95%"}, {"frequency_cm-1": 464, "symmetry": "Bu (⊥ b)", "relative_intensity": 28, "raman_active": false, "kinetic_energy": "O 92%", "motion": "stretches Nb–O"}, {"frequency_cm-1": 493, "symmetry": "Bu (⊥ b)", "relative_intensity": 67, "raman_active": false, "kinetic_energy": "O 90%", "motion": "stretches Nb–O"}, {"frequency_cm-1": 507, "symmetry": "Au (∥ b)", "relative_intensity": 41, "raman_active": false, "kinetic_energy": "O 91%", "motion": "stretches Nb–O"}, {"frequency_cm-1": 607, "symmetry": "Bu (⊥ b)", "relative_intensity": 100, "raman_active": false, "kinetic_energy": "O 81%, Nb 19%", "motion": "stretches Nb–O"}, {"frequency_cm-1": 807, "symmetry": "Ag", "relative_intensity": null, "raman_active": true, "kinetic_energy": "O 97%", "motion": "stretches Nb–O"}], "all_absorbing_lines_cm-1": [150, 193, 200, 225, 269, 296, 325, 338, 435, 464, 493, 507, 582, 607, 756], "their_relative_intensities": [15, 8, 12, 18, 40, 24, 11, 22, 32, 28, 67, 41, 7, 100, 8]}, "structure": {"cell": {"a": 4.859, "b": 5.797, "c": 5.153, "beta": 91.02}, "sites": [["In", "2e", 0, 0.1812, 0.25], ["Nb", "2f", 0.5, 0.6783, 0.25], ["O", "4g", 0.2404, 0.1188, 0.5985], ["O", "4g", 0.2851, 0.3974, 0.0615]], "relaxed_in": "r²SCAN", "starting_structure": "a measured one from the Crystallography Open Database"}, "measured": ["The measured highest Raman-active phonon that isn't an LO mode is 817 cm⁻¹, at room temperature, by Raman spectroscopy, on a polycrystal (Garg et al., Inorganic Chemistry, 2017).", "A measured frequency includes anharmonicity, which a harmonic one leaves out, and a mode that the measurement doesn't see can lie higher."], "ground_state": {"method": "r²SCAN", "program": "dft", "energy_above_hull_meV_per_atom": 0, "magnetic_order": "none"}, "notes_on_the_results": {"notes": ["The Born charges, as means over directions and each element's atoms, are 3.98 for In, 6.15 for Nb and −2.53 for O."]}, "run_times": {"this_property": ["r²SCAN DFPT Γ-point phonons, permittivity and Born charges with their ground state (12 atoms, 72 k-points, 288-point k-mesh for the field's response in a reduced basis): 4.5 min on 16 vCPUs (AMD EPYC)."]}}